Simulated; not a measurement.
{"formula": "Ac4Ir2Se", "space_group": "R-3m", "property": "Mössbauer parameters", "of": {"nucleus": "193Ir"}, "method": {"name": "r²SCAN+rVV10", "program": "dft", "known_error": "These runs use's own PAW data, which differ from the ground state's."}, "notes": ["Spin–orbit coupling is left out, which can move the gradients at and beside Ir. In our tests it moved some heavy elements' by next to nothing, and Bi's in Bi₂Se₃ by over half."], "caution": "The crystal's structure or ground state is in some doubt; see the notes after the results.", "structure": {"cell": {"a": 4.355, "c": 42.705}, "sites": [["Ac", "6c", 0, 0, 0.1242], ["Ac", "6c", 0, 0, 0.2845], ["Ir", "6c", 0, 0, 0.4225], ["Se", "3a", 0, 0, 0]], "relaxed_in": "r²SCAN+rVV10", "starting_structure": "a calculated one from the Alexandria database"}, "values": {"sites": {"Ir": {"isomer_shift_mm_per_s": 3.35, "quadrupole_splitting_mm_per_s": -0.43, "Vzz_1e21_V_per_m2": -2.77, "asymmetry": 0, "Vzz_axis": "along c"}}}, "ground_state": {"method": "r²SCAN+rVV10", "program": "dft", "energy_above_hull_meV_per_atom": 0, "magnetic_order": "none"}, "notes_on_the_results": {"notes": ["The parameters are for atoms at rest. Velocities are for the γ ray of 73 keV. The splitting has the sign of eQVzz, for the ground level's tabulated quadrupole moment Q of +751 mb (Stone, IAEA, INDC(NDS)-0833, 2021).", "By Löwdin's projections in the DFT code, Ir's d orbitals hold 8.14 electrons, and dxy + dx²−y² − (dxz + dyz)/2 − dz² is −0.02, with z along the axis of Vzz. These counts move charge from anions to cations, so they compare only between sites with like neighbours, and to about 0.03 electron. A positive imbalance makes Vzz more positive, but uneven p orbitals, which aren't counted, often outweigh it.", "The isomer shift is against Ir metal, from the density at the nucleus by a straight line that is fitted to the measured shifts of 7 sites. So few sites make the known error itself unsure, and five of them are complex ions, which we calculated in salts of our own choice.", "The remaining notes are on the crystal's structure and ground state.", "The ground state's bands, in r²SCAN+rVV10, touch or overlap only slightly, and that functional can close a real gap."]}, "run_times": {"this_property": ["r²SCAN+rVV10 single point with electric field gradients (7 atoms, 2,000 k-points): 63 s on 4 vCPUs (Intel Xeon).", "r²SCAN+rVV10 single point with electric field gradients on a coarser k-mesh as a check (7 atoms, 968 k-points): 36 s on 4 vCPUs (Intel Xeon).", "r²SCAN+rVV10 single point (7 atoms, 432 k-points): 78 s on 4 vCPUs (Intel Xeon).", "Together these used 12 vCPU-minutes."]}}